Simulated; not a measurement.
{"formula": "LaFe2Ga3", "space_group": "Cmcm", "property": "relaxed structure and formation energy", "method": {"name": "r²SCAN", "program": "dft", "known_error": "On magnetic metals in our tests, it missed measured formation enthalpies by 0.08 eV per atom and volumes by 2% on average. Its competing phases and elements may have used any of our builds. Put on one zero, their energies agreed within 0.13 meV per atom in nine of ten, but about one magnetic run in fifty ended in another state."}, "notes": ["A learned potential took the relaxation's first steps, and DFT finished it. No distortion of lower symmetry was looked for, except any that an order of spins or orbitals brings, so the crystal may be unstable against one.", "The hull is built from a list of measured and predicted phases of these elements, in the same method. Most of those were relaxed by a learned potential and then loosely by DFT, which in a few left the potential's cell as it was.", "In our tests the cohesive energies of 22 transition metals missed by 0.4 eV per atom on average, and a compound carries its elements' errors in proportion.", "The states at the Fermi level are averaged over about 0.1 eV.", "A label such as Ga1 counts that element's sites, in the structure's order.", "The formation energy is relative to double hcp La, ferromagnetic bcc Fe and α-Ga.", "Our list of phases has no other structure of this formula, so none was compared.", "r²SCAN puts the magnetic metals Cr, Fe and Co too low in energy beside many of their compounds, so one that has been made can seem unstable, most of all where that element is among its competing phases. In our tests, the formation energies of CoSb, Co₂P, Zr₂Co, HfCo₂, FeGe, FeSi and Cr₃Si lay about 0.1 to 0.2 eV per atom above measured ones, but those of Pt's alloys with Cr or Fe (CrPt₃, FePt, FePt₃ and Fe₃Pt) lay about as far below.", "r²SCAN can give a metal moments that are too large, or that the real one lacks, and can choose the wrong order."], "values": {"formation_energy_eV_per_atom": -0.369, "energy_above_hull_meV_per_atom": 114, "cohesive_energy_eV_per_atom": 4.0, "band_gap_eV": 0.0, "states_at_fermi_level_per_eV_per_atom": 0.48, "unenhanced_sommerfeld_coefficient_mJ_per_K2_per_mol_of_atoms": 1.14, "density_g_per_cm3": 7.17, "volume_Å3_per_atom": 17.75, "magnetic_order": "antiferromagnetic", "kind_of_order_is_decided_in_this_method": true, "net_moment_μB_per_formula_unit": 0.0, "dimensions_of_bonding": 3, "is_polar": false, "nearest_neighbours_Å": {"Fe–Ga": 2.46, "La–Ga": 3.17}, "neighbours": {"La": "11 Ga (9 at 3.17 to 3.31 and 2 at 3.82 Å), 8 Fe (4 at 3.56 and 4 at 3.61 Å) and 2 La at 3.87 Å", "Fe": "6 Ga (2 at 2.46, 2 at 2.52 and 2 at 2.59 Å), 2 Fe at 2.56 Å and 4 La (2 at 3.56 and 2 at 3.61 Å) [distorted icosahedron]", "Ga1": "4 Fe at 2.52 Å, 4 Ga (2 at 2.61 and 2 at 2.78 Å) and 3 La (1 at 3.17 and 2 at 3.31 Å)", "Ga2": "4 Fe (2 at 2.46 and 2 at 2.59 Å), 3 Ga (1 at 2.61 and 2 at 2.84 Å) and 4 La (1 at 3.23, 2 at 3.25 and 1 at 3.82 Å)"}, "lowest_mixture_of_other_formulas": [{"formula": "Fe3Ga", "space_group": "Pm-3m", "share_of_atoms": 0.444, "formation_energy_eV_per_atom": -0.126, "structure_is_from": "the Materials Project"}, {"formula": "La3Ga8", "space_group": "Immm", "share_of_atoms": 0.306, "formation_energy_eV_per_atom": -0.727, "structure_is_from": "Alexandria"}, {"formula": "LaGa2", "space_group": "P6/mmm", "share_of_atoms": 0.25, "formation_energy_eV_per_atom": -0.819, "structure_is_from": "the Materials Project"}], "energy_above_that_mixture_meV_per_atom": 114}, "structure": {"cell": {"a": 10.18, "b": 8.16, "c": 5.128}, "sites": [["La", "4c", 0, 0.1774, 0.25], ["Fe", "8e", 0.2934, 0, 0], ["Ga", "4c", 0, 0.5662, 0.25], ["Ga", "8g", 0.1932, 0.7759, 0.25]], "relaxed_in": "r²SCAN", "before_relaxation": {"source": "a calculated one from the Alexandria database", "space_group": "Cmcm", "cell": {"a": 10.033, "b": 8.098, "c": 5.135}, "sites": [["La", "4c", 0, 0.1621, 0.25], ["Fe", "8e", 0.2897, 0, 0], ["Ga", "4c", 0, 0.5538, 0.25], ["Ga", "8g", 0.1936, 0.7735, 0.25]]}}, "run_times": {"relaxation_and_ground_state": ["The learned potential PET-OMat, first guess at the structure, which DFT may not use (12 atoms): 7 s on 4 vCPUs (AMD EPYC).", "r²SCAN single point, 2 runs (12 atoms): 19 s (200 k-points, light settings) and 35 s (48 k-points, spin-polarised) on 4 vCPUs (Intel Xeon).", "r²SCAN single point, 26 runs (spin-polarised): from 10 s (12 atoms, 200 k-points, light settings) to 46 s (24 atoms, 100 k-points, light settings) on 16 vCPUs (Intel Xeon), summing to 11 min.", "r²SCAN relaxation, 4 runs (spin-polarised): from 24 s (12 atoms, 192 k-points, 5 steps) to 2.3 min (24 atoms, 100 k-points, 13 steps) on 16 vCPUs (Intel Xeon), summing to 5.0 min.", "r²SCAN single point (24 atoms, 108 k-points, spin-polarised, light settings): 59 s on 16 vCPUs (Intel Xeon).", "r²SCAN single point with band energies (12 atoms, 448 k-points, bands at 185 k-points, spin-polarised): 66 s on 16 vCPUs (Intel Xeon).", "Together these used 5.0 vCPU-hours."]}}